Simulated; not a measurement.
{"formula": "Ba3Zn2Bi4", "space_group": "C2/m", "property": "relaxed structure and formation energy", "method": {"name": "r²SCAN+rVV10", "program": "dft"}, "notes": ["A learned potential took the relaxation's first steps, and DFT finished it. No distortion of lower symmetry was looked for, except any that an order of spins or orbitals brings, so the crystal may be unstable against one.", "The hull is built from a list of measured and predicted phases of these elements, in the same method. Most of those were relaxed by a learned potential and then loosely by DFT, which in a few left the potential's cell as it was.", "Without spin–orbit coupling, which lowers free atoms of Tl, Pb, Bi and Po, the cohesive energy is too high.", "The states at the Fermi level are averaged over about 0.1 eV.", "A label such as Ba1 counts that element's sites, in the structure's order.", "The formation energy is relative to bcc Ba, hcp Zn and rhombohedral Bi."], "structure": {"cell": {"a": 13.386, "b": 4.84, "c": 10.174, "beta": 112.61}, "sites": [["Ba", "2a", 0, 0, 0], ["Ba", "4i", 0.3769, 0, 0.3135], ["Zn", "4i", 0.3046, 0, 0.6479], ["Bi", "4i", 0.1031, 0, 0.3991], ["Bi", "4i", 0.2903, 0, 0.9158]], "relaxed_in": "r²SCAN+rVV10", "before_relaxation": {"source": "a calculated one from the Alexandria database", "space_group": "C2/m", "cell": {"a": 13.225, "b": 4.978, "c": 10.294, "beta": 110.07}, "sites": [["Ba", "2a", 0, 0, 0], ["Ba", "4i", 0.3751, 0, 0.3105], ["Zn", "4i", 0.3048, 0, 0.643], ["Bi", "4i", 0.0986, 0, 0.401], ["Bi", "4i", 0.2875, 0, 0.9137]]}}, "values": {"formation_energy_eV_per_atom": -0.723, "energy_above_hull_meV_per_atom": 78, "cohesive_energy_eV_per_atom": 2.97, "band_gap_eV": 0.0, "states_at_fermi_level_per_eV_per_atom": 0.44, "unenhanced_sommerfeld_coefficient_mJ_per_K2_per_mol_of_atoms": 1.03, "density_g_per_cm3": 7.52, "volume_Å3_per_atom": 33.81, "magnetic_order": "none", "formation_energy_with_spin_orbit_eV_per_atom": -0.725, "band_gap_with_spin_orbit_eV": 0.0, "states_at_fermi_level_with_spin_orbit_per_eV_per_atom": 0.35, "dimensions_of_bonding": 3, "is_polar": false, "nearest_neighbours_Å": {"Zn–Bi": 2.81, "Ba–Bi": 3.51}, "neighbours": {"Ba1": "8 Bi (4 at 3.55, 2 at 3.75 and 2 at 4.29 Å) and 4 Zn at 4.28 Å", "Ba2": "8 Bi at 3.51 to 4.08 Å, 4 Zn (2 at 3.56, 1 at 3.88 and 1 at 4.13 Å) and 1 Ba at 3.96 Å", "Zn": "4 Bi (1 at 2.81, 2 at 2.84 and 1 at 2.90 Å), 4 Ba (2 at 3.56, 1 at 3.88 and 1 at 4.13 Å) and 2 Zn at 3.70 Å", "Bi1": "3 Zn (2 at 2.84 and 1 at 2.90 Å) and 5 Ba (2 at 3.71, 2 at 3.73 and 1 at 3.75 Å) [1 more Ba at 4.08 Å]", "Bi2": "1 Zn at 2.81 Å, 2 Bi at 3.37 Å and 6 Ba (5 at 3.51 to 3.76 and 1 at 4.29 Å)"}, "lowest_mixture_of_other_formulas": [{"formula": "Ba2Bi3", "space_group": "Immm", "share_of_atoms": 0.628, "formation_energy_eV_per_atom": -0.952, "structure_is_from": "the Materials Project"}, {"formula": "BaZn13", "space_group": "Fm-3c", "share_of_atoms": 0.203, "formation_energy_eV_per_atom": -0.219, "structure_is_from": "the Materials Project"}, {"formula": "Ba2ZnBi2", "space_group": "Ibam", "share_of_atoms": 0.169, "formation_energy_eV_per_atom": -0.938, "structure_is_from": "the Materials Project"}], "energy_above_that_mixture_meV_per_atom": 78}, "notes_on_the_results": {"notes": ["The values with spin–orbit coupling rest on a further run, with no atom moved. All the others leave it out. The coupling's change in the states at the Fermi level is only rough, above all near a band's edge, since its tetrahedra aren't corrected for the bands' curvature.", "Another structure of this formula, one built by analogy with a form of Ba₃Zn₂As₄, in space group C2/m too but with its atoms arranged differently, lies 58 meV per atom below the crystal. That structure has a formation energy of −0.781 eV per atom and 34.8 Å³ per atom, and is listed with 9 atoms in its primitive cell. On its own mesh of k-points, that structure's gap is zero in r²SCAN+rVV10.", "No lower state came from starting with parallel or opposed spins."], "on_the_method": {"known_error": "On compounds with a large volume per atom in our tests, it missed measured formation enthalpies by 0.06 eV per atom and volumes by 1.7% on average. Its competing phases and elements may have used any of our builds. Put on one zero, their energies agreed within 0.13 meV per atom in nine of ten, but about one magnetic run in fifty ended in another state."}}, "run_times": {"relaxation_and_ground_state": ["The learned potential PET-MAD, first guess at the structure, which DFT may not use (9 atoms): 10 s on 4 vCPUs (AMD EPYC).", "r²SCAN+rVV10 single point, 3 runs (9 atoms): from 23 s to 31 s (both of those: 120 k-points, light settings) on 4 vCPUs (Intel Xeon), summing to 78 s.", "r²SCAN+rVV10 single point, 9 runs: from 7 s (9 atoms, 288 k-points) to 23 s (18 atoms, 72 k-points, spin-polarised, light settings) on 16 vCPUs, summing to 1.8 min.", "r²SCAN+rVV10 relaxation (9 atoms, 120 k-points, 7 steps): 12 s on 16 vCPUs (AMD EPYC).", "r²SCAN+rVV10 single point with band energies (9 atoms, 144 k-points, bands at 232 k-points): 22 s on 16 vCPUs (Intel Xeon).", "r²SCAN+rVV10 single point with density of states (9 atoms, 72 k-points, 576-point k-mesh for the density of states): 8 s on 16 vCPUs (AMD EPYC).", "r²SCAN+rVV10+SOC single point with density of states (9 atoms, 72 k-points, 576-point k-mesh for the density of states): 52 s on 16 vCPUs (Intel Xeon).", "Together these used 59 vCPU-minutes."]}}